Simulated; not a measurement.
{"formula": "K3YNp2S6", "space_group": "C2/m", "property": "magnetic ordering temperature, exchange couplings and magnons", "method": {"name": "r²SCAN+rVV10 fit to collinear orders' energies, with a classical Monte Carlo", "program": "The DFT code and UppASD 6.0.2", "known_error": "Our tests had too few crystals with such spins to give its error."}, "notes": ["These values belong to the calculated collinear order, which may well not be the real one, and another order would have others.", "The couplings are from the energies of collinear orders, with the relaxed crystal held. 16 runs were made, in cells of up to 24 atoms. The k-meshes have 30 to 64 points.", "The Curie–Weiss temperature is much rougher than an ordering temperature, and can have the wrong sign where couplings compete.", "With the same couplings, quantum spins S would have mean-field and Curie–Weiss temperatures (S + 1)/S times as large as these classical ones.", "The remaining notes are on the crystal's structure and ground state.", "A partly filled 5f shell has several states in r²SCAN, and a calculation can end in one that is up to 0.1 eV per atom above the lowest, with another gap and another ranking of the magnetic orders.", "The ground state's moments on neptunium are the spins alone, without the orbital moments that spin–orbit coupling brings. The real moments on neptunium, and their order, may be quite different, or they may vanish.", "r²SCAN puts the filled 5f levels of neptunium too high and the empty ones too low, so the real gap may be much wider than r²SCAN's.", "The ground state's two gaps alone don't show whether spin–orbit coupling has inverted the bands.", "With spin–orbit coupling a gap in r²SCAN+rVV10 is usually too narrow, unless the bands are inverted, so it needn't be nearer the real one than the gap without.", "r²SCAN+rVV10 can choose the wrong magnetic order, or give one to a crystal that really has none."], "caution": "Some of these results are doubtful; see the notes after them.", "structure": {"cell": {"a": 7.117, "b": 12.327, "c": 7.632, "beta": 108.11}, "sites": [["K", "2a", 0, 0, 0], ["K", "4g", 0, 0.3328, 0], ["Y", "2d", 0, 0.5, 0.5], ["Np", "4h", 0, 0.1666, 0.5], ["S", "4i", 0.2418, 0, 0.7065], ["S", "8j", 0.2324, 0.3364, 0.7065]], "relaxed_in": "r²SCAN+rVV10", "starting_structure": "a calculated one from the Alexandria database"}, "values": {"curie_temperature_K": null}, "ground_state": {"method": "r²SCAN+rVV10", "program": "dft", "energy_above_hull_meV_per_atom": 0, "magnetic_order": "ferromagnetic", "kind_of_order_is_decided_in_this_method": false}, "notes_on_the_results": {"notes": ["The fit is too poor for any of the figures below to be given as a value. Such a misfit comes from couplings of more than two spins, from orbitals that are filled differently in different orders, or from longer couplings than could be fitted.", "They are fitted to E = −Σ J e·e over pairs of unit vectors, so a positive J favours parallel spins. There are 7 couplings, out to 8.2 Å, which take in those of longer bonds. Of the couplings, 5 are too small to tell from none, and taken as none. The fit has no separate term for one bond within that reach, at 8.22 Å, so its coupling is either missing or taken in by others. The fit misses the energies by 4.5 meV per spin, where those energies span 22 meV per spin. The spins are Np 4.0 μB, by the orders' net moments. Spin–orbit coupling is left out, and the functional describes the f moments of Np badly, so what follows may be far from the truth.", "The chief couplings in meV, each with the first atom's number of such neighbours: Np–Np +4.02 (2 at 4.11 Å), +2.76 (4 at 7.12 Å).", "All of one atom's couplings add up to: Np +19.1 meV.", "In the model this order is stable against every small turn, so no spiral, canting or other order lies lower.", "In a classical Monte Carlo (UppASD) it orders at 40 K, against 74 K in mean field. In one direction its order has next to no stiffness, since its layers or chains are hardly coupled or since couplings cancel, and a lone layer or chain of such spins never quite orders. So the Monte Carlo's figure is only an estimate: the temperature at which the order spreads across the finite sample that was simulated, or across one of its layers. Whether and where the real crystal orders would depend on its anisotropy and on quantum fluctuations, which are left out. The Curie–Weiss temperature is +74 K for these classical spins.", "Magnons, by UppASD's linear spin-wave theory without anisotropy: their band is 19 meV wide, and some spins twist almost freely, at least in one direction, so no stiffness is given for the long waves.", "The remaining notes are on the crystal's structure and ground state.", "The magnetic order is undecided, since the lowest states are too close to rank with confidence.", "The gap depends on the order: in r²SCAN+rVV10 and on the same k-points, another state, with opposed spins and no net moment, has a gap that is 0.15 eV wider."]}, "run_times": {"this_property": ["r²SCAN+rVV10 single point, 16 runs (spin-polarised): from 45 s (12 atoms, 4×4×4 k-mesh) to 17 min (24 atoms, 32 k-points) on 16 vCPUs (Intel Xeon), summing to 49 min.", "UppASD, classical Heisenberg Monte Carlo temperature scan with the model's ground state and spin waves (2 spins and 6 couplings per cell, supercells of some thousands of spins): 35 s on 16 vCPUs (AMD EPYC).", "Together these used 13 vCPU-hours."]}}